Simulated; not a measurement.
{"formula": "BaGeSi3O9", "space_group": "P-6c2", "property": "point defect", "of": {"defect": "K on Ba's site"}, "method": {"name": "DD-RSH-CAM supercell at one k-point, with the atoms held where r²SCAN left them after a search in PBEsol, and corrected for its size", "program": "VASP 6.6.1, with our DFT code for the band gap and the permittivities, and pydefect 0.10.1 for the correction", "known_error": "Four deep acceptors' levels were 0.4 to 1.2 eV deeper than measured."}, "notes": ["Charges from +1 to −1 were calculated, in a supercell of 84 atoms whose images lie 9.6 Å apart. There, at one mean-value k-point, away from Γ, VASP relaxed eight defect structures with PBEsol, and then, with r²SCAN, the best at each charge that the defect held. A relaxation stops, often at its first step in the second functional, once it is predicted to gain under 4 meV more in the first or 8 meV in the second, and that gain is counted. One that runs out of steps may have up to 50 meV left. The size correction (after Kumagai and Oba) uses a static permittivity of 7.6 to 8.5 by axis.", "Only the nearest neighbours are listed, so longer bonds may be left out.", "In our tests on nine oxides of Zn, Cd or main-group metals, DD-RSH-CAM's gap was always wider than the measured one, by 0.7 eV on average. So this gap may be too wide, and levels may lie nearer one edge or both than is given.", "The remaining notes are on the crystal's structure and ground state.", "The gap in r²SCAN is typically 20 to 30% too narrow, by our tests."], "caution": "Some of these results are doubtful; see the notes after them.", "structure": {"cell": {"a": 6.599, "c": 9.572}, "sites": [["Ba", "2a", 0, 0, 0], ["Ge", "2c", "1/3", "2/3", 0], ["Si", "6k", 0.4529, 0.039, 0.25], ["O", "6k", 0.4075, 0.2635, 0.25], ["O", "12l", 0.1013, 0.4281, 0.1097]], "relaxed_in": "r²SCAN", "starting_structure": "a calculated one from the Materials Cloud three-dimensional crystals database, as copied in the data set Massive Atomic Diversity"}, "values": {"host_band_gap_eV": 8.44, "stable_charges": [0, -1], "further_charges_may_be_stable": true, "transition_levels": [{"charges": "0/-1", "above_valence_band_eV": 2.29, "below_conduction_band_eV": 6.15}]}, "ground_state": {"method": "r²SCAN", "program": "our DFT code", "energy_above_hull_meV_per_atom": 0, "magnetic_order": "none"}, "notes_on_the_results": {"notes": ["VASP then ran DD-RSH-CAM on two of the defect's structures and on the perfect cell, with the atoms held. Those are the states that were stable in r²SCAN or might become so, and the hybrid hasn't tested any other charge. The valence-band top is the perfect cell's highest level, moved by r²SCAN's step from its k-point to the true top, and the gap of 8.4 eV is DD-RSH-CAM's by our DFT code. DD-RSH-CAM's share of exact exchange falls from 100% at short range to 36% at long range, which is the inverse of the crystal's electronic permittivity, and is half way between at 0.3 Å.", "As the Fermi level rises through the gap, the defect's charge goes from 0 to −1. (0/−1) lies 2.29 eV above the valence-band top and 6.15 eV below the conduction-band bottom. No positive state was found to be stable in the gap (but no starting structure put a second hole into the first one's distortion).", "Counting from the valence-band top, the study from r²SCAN's energies, in HSE06's gap of 6.0 eV, has (0/−1) at 1.31 eV. That puts (0/−1) 4.69 eV below HSE06's conduction-band bottom. That study's energy at a charge of 0 isn't plain r²SCAN's, whose self-interaction tends to spread a carrier. The trapped hole's energy is taken from its orbital, as calculated in the same structure without that carrier.", "At a charge of −1, it has 12 O at 2.79 to 3.41 Å, where Ba had 12 O at 2.76 to 3.36 Å. At a charge of 0, with one unpaired electron and 80% of the atoms' spin on one O, it has 12 O at 2.70 to 3.50 Å, where Ba had 12 O at 2.76 to 3.36 Å.", "At a charge of 0, DD-RSH-CAM leaves a force of 1.6 eV/Å, net of any in the perfect cell, on an atom, so that state might gain up to some tenths of an eV by relaxing. With self-interaction taken out, the study in r²SCAN traps a hole 1.31 eV from the valence-band top, at a charge of 0. Methods can differ by half an eV or more on such a carrier, even on one structure."]}, "run_times": {"this_property": ["Our DFT code, r²SCAN DFPT permittivity and Born charges with their ground state (28 atoms, 48 k-points, further k-points of its own for the field's response): 97 s on 4 vCPUs (Intel Xeon Platinum 8488C).", "Our DFT code, RPA@r²SCAN dielectric matrix at one q-point with its ground state (28 atoms, 4 k-points, 1,506 empty bands, 150 eV screening cutoff): 44 s on 16 vCPUs (AMD EPYC).", "Our DFT code, DD-RSH-CAM single point (28 atoms, 18 k-points): 53 s on 16 vCPUs (AMD EPYC).", "Our DFT code, DD-RSH-CAM's screened stand-in single point with band energies (28 atoms, 18 k-points, bands at 1 k-point): 70 s on 16 vCPUs (AMD EPYC).", "Our DFT code, r²SCAN single point (28 atoms, 48 k-points): 13 s on 4 vCPUs (AMD EPYC).", "Our DFT code, HSE06 single point with band energies (28 atoms, 18 k-points, bands at 1 k-point): 77 s on 16 vCPUs (AMD EPYC).", "Our DFT code, r²SCAN single point with band energies (28 atoms, 75 k-points, bands at 4 k-points): 19 s on 4 vCPUs (AMD EPYC).", "Our DFT code, r²SCAN DFPT Γ-point phonons, permittivity and Born charges with their ground state (28 atoms, 48 k-points, further k-points of its own for the field's response): 85 s on 16 vCPUs (AMD EPYC).", "pydefect, finite-size charge corrections, 13 runs: 2 to 3 s each on 4 vCPUs, summing to 29 s.", "Its runs, timed or not, include those on the perfect crystal, and the semilocal search for the defect's structures."]}}